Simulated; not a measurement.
{"formula": "BaMg(CO3)2", "space_group": "R-3c", "property": "point defect", "of": {"defect": "Ba on Mg's site"}, "method": {"name": "DD-RSH-CAM supercell at one k-point, with the atoms held where r²SCAN left them after a search in PBEsol, and corrected for its size", "program": "VASP 6.6.1, with our DFT code for the band gap and the permittivities, and pydefect 0.10.1 for the correction"}, "notes": ["Charges from +2 to −2 were calculated, in a supercell of 80 atoms whose images lie 10.0 Å apart. There, at one mean-value k-point, away from Γ, VASP relaxed 18 defect structures with PBEsol, and then, with r²SCAN, the best at each charge that the defect held. A relaxation stops, often at its first step in the second functional, once it is predicted to gain under 4 meV more in the first or 8 meV in the second, and that gain is counted. One that runs out of steps may have up to 50 meV left. The size correction (after Kumagai and Oba) uses a static permittivity of 8.6 to 13.8 by axis.", "An electron that might trap itself beside it wasn't sought. This Ba has its usual valence at a charge of 0, so at −2 the last electrons may be trapped on the host's atoms beside it. Only the nearest neighbours are listed, so longer bonds may be left out.", "The remaining notes are on the crystal's structure and ground state.", "The gap in r²SCAN is typically 20 to 30% too narrow, by our tests."], "caution": "Some of these results are doubtful; see the notes after them.", "structure": {"cell": {"a": 5.025, "c": 33.491}, "sites": [["Ba", "6a", 0, 0, 0.25], ["Mg", "6b", 0, 0, 0], ["C", "12c", 0, 0, 0.1306], ["O", "36f", 0.0418, 0.482, 0.2962]], "relaxed_in": "r²SCAN", "starting_structure": "a calculated one from the Materials Project"}, "values": {"host_band_gap_eV": 9.07, "stable_charges": [1, 0, -1, -2], "transition_levels": [{"charges": "+1/0", "above_valence_band_eV": 1.8, "below_conduction_band_eV": 7.27}, {"charges": "0/-1", "above_valence_band_eV": 7.26, "below_conduction_band_eV": 1.81}, {"charges": "-1/-2", "above_valence_band_eV": 7.38, "below_conduction_band_eV": 1.68}]}, "ground_state": {"method": "r²SCAN", "program": "our DFT code", "energy_above_hull_meV_per_atom": 1, "magnetic_order": "none"}, "notes_on_the_results": {"notes": ["VASP then ran DD-RSH-CAM on five of the defect's structures and on the perfect cell, with the atoms held. Those are the states that were stable in r²SCAN or might become so, and the hybrid hasn't tested any other charge. The valence-band top is the perfect cell's highest level, moved by r²SCAN's step from its k-point to the true top, and the gap of 9.1 eV is DD-RSH-CAM's by our DFT code. DD-RSH-CAM's share of exact exchange falls from 100% at short range to 37% at long range, which is the inverse of the crystal's electronic permittivity, and is half way between at 0.3 Å.", "As the Fermi level rises through the gap, the defect's charge goes from +1 to 0, then −1, then −2. (+1/0) lies 1.80 eV above the valence-band top and 7.27 eV below the conduction-band bottom. (0/−1) lies 7.26 eV above the valence-band top and 1.81 eV below the conduction-band bottom. (−1/−2) lies 7.38 eV above the valence-band top and 1.68 eV below the conduction-band bottom.", "Counting from the valence-band top, the study from r²SCAN's energies, in HSE06's gap of 6.3 eV, has (+1/0) at 1.17 eV; (0/−2) at 5.20 eV. That puts (+1/0) 5.11 eV and (0/−2) 1.08 eV below HSE06's conduction-band bottom. That study's energy at a charge of +1 isn't plain r²SCAN's, whose self-interaction tends to spread a carrier. The trapped hole's energy is taken from its orbital, as calculated in the same structure without that carrier.", "At a charge of 0, it has 7 O at 2.56 to 3.01 Å and 2 C at 3.02 Å, where Mg had 6 O at 2.06 Å and 2 C at 3.14 Å, and lies 0.4 Å off the site, and 3 O atoms have moved 0.7 to 0.9 Å away from the defect's site. At a charge of −1, with one unpaired electron and 57% of the atoms' spin on one C, it has 7 O at 2.56 to 3.05 Å and 2 C at 3.01 Å, where Mg had 6 O at 2.06 Å and 2 C at 3.14 Å, and lies 0.4 Å off the site, and 2 O atoms have moved 0.8 to 1.0 Å away from the defect's site. At a charge of +1, with one unpaired electron and 65% of the atoms' spin on one O, it has 7 O at 2.56 to 2.98 Å and 2 C at 2.96 Å, where Mg had 6 O at 2.06 Å and 2 C at 3.14 Å, and lies 0.4 Å off the site, and 3 O atoms have moved 0.8 to 1.0 Å off their sites. At a charge of −2, it has 8 O at 2.54 to 3.09 Å and 2 C at 2.98 to 3.03 Å, where Mg had 6 O at 2.06 Å and 2 C at 3.14 Å, and lies 0.5 Å off the site, and one O atom has moved 1.0 Å away from the defect's site.", "At a charge of +1, DD-RSH-CAM leaves a force of 3.9 eV/Å, net of any in the perfect cell, on an atom, so that state might gain up to some tenths of an eV by relaxing. With self-interaction taken out, the study in r²SCAN traps a hole 1.17 eV from the valence-band top, at a charge of +1. Methods can differ by half an eV or more on such a carrier, even on one structure.", "The charge −1 is stable by only 0.06 eV, which is within this method's error, so it may not be stable at all. In the study in r²SCAN, the last electron at a charge of −1 and −2 is bound hardly more deeply, if at all, than one that traps itself in the perfect crystal, which gains 1.67 eV with its self-interaction avoided. So it may belong or pass to the host, and those charges may not be stable. In our tests on nine oxides of Zn, Cd or main-group metals, DD-RSH-CAM's gap was always wider than the measured one, by 0.7 eV on average. So this gap may be too wide, and levels may lie nearer one edge or both than is given."], "on_the_method": {"known_error": "This sort of defect wasn't checked systematically, but donors' levels deeper than 0.1 eV were 0.4 eV from measured ones on average, and anion vacancies' 0.2 eV."}}, "run_times": {"this_property": ["Our DFT code, r²SCAN DFPT permittivity and Born charges with their ground state (20 atoms, 49 k-points, further k-points of its own for the field's response): 14 s on 16 vCPUs (AMD EPYC).", "Our DFT code, RPA@r²SCAN dielectric matrix at one q-point with its ground state (20 atoms, 4 k-points, 1,018 empty bands, 150 eV screening cutoff): 15 s on 16 vCPUs (AMD EPYC).", "Our DFT code, DD-RSH-CAM single point (20 atoms, 25 k-points): 30 s on 16 vCPUs (AMD EPYC).", "Our DFT code, r²SCAN single point (20 atoms, 49 k-points): 8 s on 4 vCPUs (AMD EPYC).", "Our DFT code, HSE06 single point (20 atoms, 25 k-points): 23 s on 16 vCPUs (AMD EPYC).", "Our DFT code, r²SCAN single point with band energies (20 atoms, 100 k-points, bands at 4 k-points): 11 s on 4 vCPUs (AMD EPYC).", "Our DFT code, r²SCAN DFPT Γ-point phonons, permittivity and Born charges with their ground state (20 atoms, 49 k-points, further k-points of its own for the field's response): 29 s on 16 vCPUs (AMD EPYC).", "pydefect, finite-size charge corrections, 40 runs: 2 to 8 s each on 4 vCPUs, summing to 2.0 min.", "Its runs, timed or not, include those on the perfect crystal, and the semilocal search for the defect's structures."]}}